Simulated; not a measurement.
{"material": "amorphous SiO₂/largely crystalline HfO₂ with an oxide layer of Ac, at 10.9×10¹⁴ cations/cm²", "family": "thinner and thicker dipole layers between amorphous silica and largely crystalline hafnia", "design": {"dopant": "Ac", "codopant": null, "share": 50, "cations": 12}, "added_cations_1e14_per_cm2": {"Ac": 10.88}, "method": "Learned potentials made this structure. NEP89 quenched the two films, and PET-MAD relaxed them, and then, with every mass set to 25 u, melted the middle of the stack at 5000 K, held it at 3200 K for 4.5 ps, cooled it to 1400 K in 9 ps and then to 100 K, and relaxed it. r²SCAN at 500 eV (PAW, Γ point, dipole correction) then relaxed it for up to 12 steps, towards 0.12 eV/Å. Atoms tagged 0 stayed where the potentials put them, and those tagged 2 moved as one body. The undoped stacks' and crystalline oxides' values were calculated beforehand in the DFT code, with the same PAW files. A threshold shift is the vacuum step of a blank, which is the same stack with a layer of HfO₂, less this stack's. The blank's layer has as many cations as this one. What HSE06 adds to the blank is taken from a blank with eight. No cell was tested for whether bonds still join the silica to the hafnia.", "check_against_measurements": "At this dose the method failed its check. With La, Al and Y, mean shifts from the blank were 0.37 V off, where predicting no shift gives 0.29, though the three came out in the measured order. From the stack with no layer, which wasn't the check's zero, they were 0.20 V off. The measured values were interpolated or scaled from other doses, and the other elements and quantities are unchecked at this one. No measured shift was compared for Ac.", "limits": "There is no silicon channel, gate metal or fixed charge, and the layer was put at the interface by hand. The potentials have no explicit long-range electrostatics. PET-MAD's energies favour large dipoles more than r²SCAN's do, so it probably exaggerates differences between layers. The slab's free faces can set its gap. The melt's height is fixed by an assumed volume for each oxide, which the added thickness mostly repeats.", "note": "This is one small glass. Its step scatters from glass to glass by 0.6 to 1.2 V, depending on the layer, so only the mean of many is a prediction. A state's shares are as the DFT code divides it among the atoms, and another division would give other shares.", "zero_of_the_shifts": "The blank only adds HfO₂ to HfO₂, which should shift nothing, yet its vacuum step lies 0.41 ± 0.05 V from that of the stack with no layer, for an unknown cause. So the zero of these shifts is unsure by about that much, and those from the blank were mostly more negative than the measured ones.", "threshold_shift_of_all_cells_V": {"mean": -0.761, "standard_error": 0.081, "cells": 127, "mean_from_the_stack_with_no_layer": -0.349}, "r2SCAN": {"vacuum_step_hafnia_less_silica_eV": -1.801, "slab_gap_eV": 3.537, "highest_filled_state_shares": {"O": 0.95, "Si": 0.01, "Hf": 0.01, "Ac": 0.04}, "lowest_empty_state_shares": {"O": 0.41, "Si": 0.0, "Hf": 0.59, "Ac": 0.0}, "threshold_shift_V": -0.175, "largest_force_left_eV_per_angstrom": 0.223, "dopants": {"Ac": {"effective_coordination_number": 5.54, "oxygen_bond_angstrom": 2.518, "share_of_its_oxygens_on_Si": 0.5, "share_of_its_oxygens_on_Hf": 0.48}}, "Si_O_Si_bridges": 38, "oxygens_on_one_Si": 20, "O_O_bonds": 0}, "structure_from_the_learned_potentials": {"cell_angstrom": [10.5, 10.5, 32.0], "elements": "O O Si O Si O O O O O Si Si O O O O O O O Si O O Si O O O O O Si O O O O Si O Si O Si O O Si O O O Si O O O Si O Si Si Si Si Si O O O O O O O O O Si Si Si Si O Si O Si Hf O O O Hf Hf O O O O O O Hf Hf O O O O O O O O O O O O O O O Hf Hf O O Hf Hf O O Hf Hf O O O Hf O O Hf Hf Hf O Hf O O O O O Hf O O Hf Hf O Hf O O O O Hf Hf O O Hf Hf O Ac O O Ac Ac O Ac O Ac Ac Ac Ac O Ac O Ac Ac O O O O Ac O O O O O O O", "tags": "000100110111100000111011001101010000010101100100101111111100111110000000112212212121222121111221222222112111122221221122112121122211211112121112111111111111111111111111111111", "positions_angstrom": [[3.497, 2.172, 6.481], [4.709, 10.22, 8.808], [0.591, 2.062, 8.842], [7.431, 2.602, 9.403], [2.102, 1.363, 6.491], [1.678, 7.81, 5.383], [0.922, 2.025, 10.432], [2.911, 0.148, 10.799], [9.574, 1.588, 8.499], [8.618, 0.894, 10.854], [6.06, 3.384, 9.326], [10.424, 5.828, 12.108], [5.534, 3.755, 10.818], [1.025, 2.388, 5.825], [9.637, 4.157, 6.574], [4.038, 8.484, 6.035], [7.383, 0.137, 8.45], [5.687, 0.768, 6.641], [5.346, 6.332, 17.512], [7.776, 1.591, 15.314], [1.16, 6.632, 12.808], [10.448, 8.305, 9.116], [4.479, 10.224, 10.413], [10.331, 6.019, 10.485], [1.365, 6.654, 7.763], [8.922, 6.267, 8.194], [8.25, 7.549, 10.401], [2.304, 7.753, 10.055], [2.509, 8.99, 6.141], [10.104, 7.016, 16.702], [2.26, 10.498, 5.616], [1.074, 0.638, 12.548], [4.19, 7.248, 8.411], [8.236, 1.189, 9.318], [9.948, 6.637, 5.848], [6.011, 10.142, 7.782], [7.526, 5.428, 6.154], [3.892, 7.398, 9.994], [5.747, 3.474, 6.555], [7.185, 8.36, 12.669], [4.978, 2.168, 7.095], [9.003, 6.412, 12.722], [0.067, 4.261, 12.537], [4.911, 2.234, 8.738], [9.001, 5.64, 6.702], [6.658, 5.939, 11.722], [5.216, 6.1, 6.515], [1.629, 1.094, 8.039], [5.377, 5.771, 15.928], [0.963, 3.523, 8.202], [5.268, 5.171, 11.638], [9.482, 7.024, 9.501], [9.659, 9.831, 15.843], [2.035, 1.373, 11.447], [7.755, 7.126, 11.891], [4.711, 4.614, 13.019], [4.166, 6.041, 10.821], [2.893, 2.507, 12.169], [6.573, 4.87, 8.608], [2.074, 9.091, 7.693], [4.582, 8.619, 10.822], [5.429, 0.615, 11.306], [3.957, 6.394, 15.327], [8.16, 3.03, 14.667], [10.058, 8.02, 17.932], [6.244, 4.941, 7.001], [4.938, 7.596, 7.043], [1.471, 7.997, 8.689], [6.199, 8.6, 7.315], [1.042, 6.544, 6.164], [1.518, 5.007, 5.88], [0.704, 3.779, 6.6], [1.217, 6.422, 20.632], [4.877, 2.781, 22.018], [6.304, 6.533, 24.802], [9.804, 4.01, 24.612], [6.433, 4.031, 22.41], [8.054, 5.418, 25.094], [8.05, 9.297, 26.548], [6.365, 0.269, 20.938], [6.304, 4.008, 24.61], [5.876, 5.484, 20.77], [2.804, 6.532, 24.804], [7.438, 3.447, 20.635], [4.553, 5.418, 25.094], [1.052, 0.17, 25.08], [8.057, 6.858, 26.614], [8.105, 5.302, 22.819], [9.803, 1.289, 24.794], [8.076, 0.022, 22.987], [10.037, 5.007, 20.533], [8.418, 1.542, 19.196], [9.984, 2.473, 21.174], [4.551, 9.298, 26.552], [4.554, 6.857, 26.617], [2.516, 2.105, 21.319], [6.301, 9.261, 24.598], [4.552, 4.044, 26.563], [9.804, 6.535, 24.792], [4.551, 1.602, 26.609], [9.804, 9.264, 24.596], [6.304, 8.007, 26.185], [4.199, 6.422, 21.352], [3.039, 10.087, 20.622], [2.804, 9.258, 24.598], [9.111, 3.45, 19.26], [9.674, 3.994, 22.491], [1.034, 10.052, 22.834], [4.47, 0.06, 22.898], [1.052, 5.418, 25.093], [9.804, 8.006, 26.179], [1.054, 4.044, 26.565], [1.053, 1.601, 26.611], [10.248, 7.457, 21.541], [2.804, 8.007, 26.185], [2.803, 1.285, 24.793], [7.997, 2.696, 22.904], [4.349, 1.156, 20.887], [9.804, 2.751, 26.192], [6.303, 2.75, 26.19], [0.298, 3.0, 18.385], [9.671, 9.122, 22.44], [8.052, 4.044, 26.566], [4.506, 5.128, 22.977], [2.802, 4.008, 24.609], [8.135, 4.694, 18.095], [2.174, 1.316, 17.601], [4.552, 0.169, 25.078], [1.049, 6.857, 26.614], [6.303, 1.285, 24.796], [8.194, 1.386, 21.332], [2.89, 3.697, 22.477], [8.053, 1.602, 26.613], [2.849, 9.235, 22.452], [9.509, 10.312, 20.87], [3.025, 4.447, 17.827], [6.66, 6.449, 15.192], [1.052, 9.296, 26.551], [1.76, 3.28, 16.968], [8.053, 0.172, 25.079], [4.822, 1.648, 19.033], [4.825, 8.136, 22.126], [6.3, 9.434, 22.53], [2.803, 2.751, 26.188], [1.046, 4.687, 22.896], [8.091, 6.53, 20.386], [2.748, 4.926, 20.954], [0.759, 7.562, 18.967], [5.359, 4.057, 18.537], [1.957, 9.032, 13.283], [0.659, 4.334, 15.648], [8.838, 5.262, 15.729], [2.322, 7.348, 22.077], [6.165, 8.84, 14.607], [0.981, 0.871, 19.677], [2.364, 4.613, 13.896], [7.145, 10.142, 18.301], [10.345, 9.595, 17.378], [5.112, 2.099, 13.014], [8.153, 9.231, 16.015], [3.291, 7.514, 17.494], [9.555, 1.99, 12.633], [5.529, 4.176, 16.109], [9.313, 0.93, 15.52], [3.263, 6.99, 19.695], [8.62, 8.139, 18.696], [4.143, 0.96, 16.483], [0.22, 9.334, 14.753], [7.745, 8.209, 21.987], [2.972, 2.748, 15.305], [6.844, 1.446, 16.63], [3.872, 10.074, 14.347], [5.014, 9.329, 17.211], [6.978, 0.805, 14.11]]}, "structure_after_r2SCAN": {"cell_angstrom": [10.5, 10.5, 32.0], "elements": "O O Si O Si O O O O O Si Si O O O O O O O Si O O Si O O O O O Si O O O O Si O Si O Si O O Si O O O Si O O O Si O Si Si Si Si Si O O O O O O O O O Si Si Si Si O Si O Si Hf O O O Hf Hf O O O O O O Hf Hf O O O O O O O O O O O O O O O Hf Hf O O Hf Hf O O Hf Hf O O O Hf O O Hf Hf Hf O Hf O O O O O Hf O O Hf Hf O Hf O O O O Hf Hf O O Hf Hf O Ac O O Ac Ac O Ac O Ac Ac Ac Ac O Ac O Ac Ac O O O O Ac O O O O O O O", "tags": "000100110111100000111011001101010000010101100100101111111100111110000000112212212121222121111221222222112111122221221122112121122211211112121112111111111111111111111111111111", "positions_angstrom": [[3.497, 2.172, 6.481], [4.709, 10.22, 8.808], [0.591, 2.062, 8.842], [7.442, 2.603, 9.377], [2.102, 1.363, 6.491], [1.678, 7.81, 5.383], [0.95, 1.979, 10.405], [2.904, 0.098, 10.723], [9.574, 1.588, 8.499], [8.586, 0.81, 10.837], [6.075, 3.378, 9.313], [10.19, 5.51, 12.026], [5.596, 3.813, 10.795], [1.025, 2.388, 5.825], [9.637, 4.157, 6.574], [4.038, 8.484, 6.035], [7.383, 0.137, 8.45], [5.687, 0.768, 6.641], [5.015, 5.678, 17.197], [7.103, 1.267, 15.368], [0.941, 6.218, 12.791], [10.448, 8.305, 9.116], [4.483, 10.219, 10.427], [10.254, 5.928, 10.438], [1.365, 6.654, 7.763], [8.922, 6.267, 8.194], [8.247, 7.573, 10.397], [2.283, 7.785, 10.067], [2.509, 8.99, 6.141], [9.884, 6.587, 16.295], [2.26, 10.498, 5.616], [1.111, 0.582, 12.525], [4.19, 7.248, 8.411], [8.236, 1.189, 9.318], [9.948, 6.637, 5.848], [6.011, 10.142, 7.782], [7.526, 5.428, 6.154], [3.871, 7.408, 9.98], [5.747, 3.474, 6.555], [7.322, 8.419, 12.752], [4.978, 2.168, 7.095], [8.806, 6.183, 12.62], [-0.302, 3.941, 12.408], [4.911, 2.234, 8.738], [9.001, 5.64, 6.702], [6.402, 6.189, 11.671], [5.216, 6.1, 6.515], [1.629, 1.094, 8.039], [5.076, 5.295, 15.577], [0.963, 3.523, 8.202], [5.149, 5.217, 11.549], [9.465, 7.018, 9.506], [9.089, 9.518, 15.608], [2.047, 1.302, 11.416], [7.689, 7.176, 11.878], [4.556, 4.656, 12.896], [4.018, 5.978, 10.683], [2.933, 2.442, 12.096], [6.573, 4.87, 8.608], [2.074, 9.091, 7.693], [4.603, 8.591, 10.808], [5.43, 0.603, 11.319], [3.694, 6.008, 15.007], [7.504, 2.53, 14.376], [9.667, 7.535, 17.562], [6.244, 4.941, 7.001], [4.938, 7.596, 7.043], [1.471, 7.997, 8.689], [6.199, 8.6, 7.315], [1.042, 6.544, 6.164], [1.518, 5.007, 5.88], [0.704, 3.779, 6.6], [0.772, 5.928, 20.299], [4.382, 2.221, 21.78], [5.804, 5.928, 24.512], [9.304, 3.405, 24.323], [5.945, 3.468, 22.064], [7.554, 4.812, 24.805], [7.55, 8.692, 26.258], [5.894, -0.272, 20.647], [5.804, 3.403, 24.321], [5.391, 4.9, 20.455], [2.304, 5.927, 24.514], [6.972, 2.87, 20.313], [4.053, 4.813, 24.804], [0.552, -0.435, 24.79], [7.557, 6.253, 26.325], [7.591, 4.745, 22.555], [9.303, 0.684, 24.504], [7.586, -0.536, 22.713], [9.546, 4.475, 20.281], [8.149, 0.99, 18.953], [9.541, 1.922, 20.973], [4.051, 8.692, 26.262], [4.054, 6.252, 26.328], [2.025, 1.561, 21.058], [5.801, 8.656, 24.309], [4.052, 3.439, 26.274], [9.304, 5.93, 24.503], [4.052, 0.997, 26.319], [9.304, 8.658, 24.307], [5.804, 7.402, 25.895], [3.725, 5.848, 21.032], [2.532, 9.55, 20.359], [2.304, 8.653, 24.308], [8.725, 2.932, 18.983], [9.189, 3.468, 22.193], [0.545, 9.475, 22.581], [3.988, -0.526, 22.641], [0.552, 4.813, 24.803], [9.304, 7.4, 25.89], [0.554, 3.439, 26.275], [0.553, 0.996, 26.321], [9.782, 6.925, 21.212], [2.304, 7.402, 25.896], [2.303, 0.679, 24.503], [7.49, 2.147, 22.604], [3.842, 0.623, 20.613], [9.304, 2.146, 25.903], [5.803, 2.145, 25.901], [-0.04, 2.594, 18.226], [9.182, 8.55, 22.136], [7.552, 3.438, 26.277], [4.009, 4.58, 22.691], [2.302, 3.403, 24.32], [7.769, 4.156, 17.78], [1.65, 0.813, 17.306], [4.052, -0.437, 24.789], [0.549, 6.251, 26.325], [5.803, 0.68, 24.507], [7.756, 0.842, 21.038], [2.398, 3.154, 22.169], [7.553, 0.996, 26.323], [2.364, 8.668, 22.148], [9.023, 9.728, 20.591], [2.535, 4.172, 17.384], [6.391, 5.996, 14.926], [0.552, 8.691, 26.261], [1.35, 2.777, 16.704], [7.553, -0.434, 24.79], [4.229, 1.14, 18.792], [4.354, 7.581, 21.777], [5.818, 8.88, 22.213], [2.303, 2.145, 25.899], [0.551, 4.138, 22.663], [7.606, 5.984, 20.037], [2.221, 4.381, 20.664], [0.324, 7.092, 18.65], [5.14, 3.36, 18.026], [1.425, 8.679, 12.996], [0.176, 3.593, 15.304], [8.527, 4.833, 15.401], [1.844, 6.786, 21.808], [5.628, 8.304, 14.407], [0.473, 0.344, 19.353], [2.169, 4.239, 13.752], [6.724, 9.599, 18.052], [9.883, 9.14, 17.07], [5.218, 2.261, 13.007], [7.654, 8.803, 15.807], [2.824, 6.797, 17.163], [9.451, 1.555, 12.846], [5.155, 3.681, 15.518], [8.63, 0.627, 15.579], [2.751, 6.472, 19.443], [8.212, 7.522, 18.296], [3.624, 0.295, 16.156], [-0.456, 9.368, 14.335], [7.259, 7.647, 21.697], [2.653, 2.286, 15.162], [6.353, 1.391, 16.801], [3.157, 9.083, 14.421], [4.774, 8.778, 16.969], [6.02, 0.389, 14.496]]}, "run_times": ["melt and quench of 2 cells with the learned potential PET-MAD, 64 runs (174 atoms): 2,699 to 5,147 s each on 4 vCPUs (AMD EPYC, Intel Xeon).", "r²SCAN relaxation, 128 runs (174 atoms): 419 to 4,135 s each on 16 vCPUs (AMD EPYC, Intel Xeon).", "a step, with no result as it stopped with an error, 8 runs: 7 to 9 s each on 16 vCPUs (AMD EPYC, Intel Xeon)."]}